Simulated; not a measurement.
{"formula": "C5H6F6O2", "space_group": "P1", "property": "spin–orbit splittings at the band edges", "method": {"name": "r²SCAN with spin–orbit coupling", "program": "dft", "known_error": "In our tests on 11 semiconductors with no atom heavier than tellurium, r²SCAN's split-off energies were typically 5% under the measured ones (in Carrier and Wei, arXiv:cond-mat/0403409), while its gaps are usually too narrow, and its spin splittings have had only one test against measurement (Sakano et al., arXiv:1205.3005)."}, "notes": ["The bands, and so the gap, were made self-consistent with spin–orbit coupling, with no atom moved.", "The remaining notes are on the crystal's structure and ground state.", "In a crystal of molecules, the gap in r²SCAN+rVV10 was typically 35 to 45% narrower than by G₀W₀ in our tests."], "structure": {"cell": {"a": 4.736, "b": 6.751, "c": 11.006, "alpha": 83.51, "beta": 83.92, "gamma": 85.21}, "sites": [["C", "1a", 0, 0, 0], ["C", "1a", 0.0258, 0.2279, 0.9832], ["C", "1a", 0.1834, 0.3009, 0.8611], ["C", "1a", 0.266, 0.2984, 0.356], ["C", "1a", 0.3863, 0.2328, 0.4779], ["C", "1a", 0.474, 0.0065, 0.4982], ["C", "1a", 0.5295, 0.92, 0.6303], ["C", "1a", 0.6755, 0.7101, 0.6372], ["C", "1a", 0.8005, 0.6944, 0.1282], ["C", "1a", 0.8788, 0.908, 0.1278], ["H", "1a", 0.0149, 0.5719, 0.8208], ["H", "1a", 0.0745, 0.2541, 0.7876], ["H", "1a", 0.072, 0.224, 0.353], ["H", "1a", 0.4, 0.232, 0.856], ["H", "1a", 0.3759, 0.571, 0.3124], ["H", "1a", 0.4222, 0.2544, 0.2819], ["H", "1a", 0.5123, 0.5964, 0.799], ["H", "1a", 0.5511, 0.6164, 0.5915], ["H", "1a", 0.6252, 0.6934, 0.0718], ["H", "1a", 0.8877, 0.7149, 0.5883], ["H", "1a", 0.8866, 0.5809, 0.2924], ["H", "1a", 0.9851, 0.6083, 0.0874], ["O", "1a", 0.1928, 0.5105, 0.8523], ["O", "1a", 0.2009, 0.5072, 0.3463], ["O", "1a", 0.7004, 0.6354, 0.7606], ["O", "1a", 0.7143, 0.6145, 0.2487], ["F", "1a", 0.0784, 0.9129, 0.2077], ["F", "1a", 0.1562, 0.2778, 0.0788], ["F", "1a", 0.1953, 0.2835, 0.5726], ["F", "1a", 0.2628, 0.9093, 0.9744], ["F", "1a", 0.2681, 0.904, 0.4625], ["F", "1a", 0.2737, 0.9158, 0.7002], ["F", "1a", 0.6228, 0.3329, 0.484], ["F", "1a", 0.6481, 0.0261, 0.1668], ["F", "1a", 0.6853, 0.0481, 0.6771], ["F", "1a", 0.7147, 0.971, 0.4233], ["F", "1a", 0.758, 0.3207, 0.9913], ["F", "1a", 0.8326, 0.9568, 0.9155]], "relaxed_in": "r²SCAN+rVV10", "starting_structure": "a measured one from the Crystallography Open Database"}, "values": {"r²SCAN_gap_without_the_coupling_eV": 6.36, "r²SCAN_gap_with_the_coupling_eV": 6.36, "valence_top_at": "Γ", "conduction_bottom_at": "Γ", "valence_spin_splitting_meV": 0, "valence_spin_splitting_coefficient_α_eV_Å": "under 0.05", "conduction_spin_splitting_meV": 0, "conduction_spin_splitting_coefficient_α_eV_Å": "under 0.05"}, "ground_state": {"method": "r²SCAN+rVV10", "program": "dft", "energy_above_hull_meV_per_atom": 245, "magnetic_order": "none"}, "notes_on_the_results": {"notes": ["Without the coupling, neither edge is a threefold level that lies clear of the other bands, so no split-off energy is given.", "Spins at the valence edge: the band's two branches lie within 1 meV of each other. Near Γ they have no splitting that is linear in k, or one with a coefficient under 0.05 eV Å.", "Spins at the conduction edge: the band's two branches lie within 1 meV of each other. Near Γ they have no splitting that is linear in k, or one with a coefficient under 0.05 eV Å.", "The remaining notes are on the crystal's structure and ground state.", "Its volume ends 8% smaller than in the measured structure from which it began. The calculation leaves out thermal and zero-point expansion."]}, "run_times": {"this_property": ["r²SCAN single point, 2 runs (38 atoms): 11 s (30 k-points) and 33 s (120 k-points) on 16 vCPUs (Intel Xeon).", "r²SCAN single point with band energies, 2 runs (38 atoms, 30 k-points): 11 s (bands at 7 k-points) and 37 s (bands at 130 k-points) on 16 vCPUs (Intel Xeon).", "r²SCAN+SOC single point with band energies (38 atoms, 30 k-points, with a search for the band edges over many further k-points): 4.6 min on 16 vCPUs (Intel Xeon).", "Together these used 98 vCPU-minutes."]}}